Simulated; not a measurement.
{"formula": "Sr2RhAs2", "space_group": "C2/m", "property": "optical response and colour of a metal", "method": {"name": "r²SCAN+rVV10", "program": "dft", "known_error": "In our tests on 21 metals, its reflectance near 633 nm missed the measured one by 4 percentage points in the median, but by 19 to 28 in copper, TiN and AuAl₂, and in an earlier test by 38 in VN."}, "notes": ["The spectrum is that of independent particles, without local fields or spin–orbit coupling. The free electrons' damping isn't calculated, but taken as 0.1 eV. The transitions between bands are smeared by 0.1 eV, and their lifetimes, which would smooth peaks and dips, are left out.", "A reflectance is a flat surface's at normal incidence, and the colour is that of its mirror reflection in daylight. They and ε are means over polarisations. The film is free-standing and has that mean ε, and the sunlight is AM1.5G. The sphere is far smaller than the wavelength, and a value for a range is a mean over photon energy.", "The lowest plasmon is taken as the first energy at which ε₁ rises through zero with an ε₂ under 2, or under 5 if that zero is sharp. The strongest peak of energy loss can lie far higher. Over 8 eV ε₁ often grazes zero, so the plasmon can be many eV wide, and another zero could have counted. Its energy hasn't been tested against measurement."], "values": {"unscreened_plasma_energy_of_free_electrons_eV": 2.93, "least_unscreened_plasma_energy_over_polarisations_eV": 1.52, "polarisation_of_plasmon_and_onset": "in the direction in which the crystal conducts best", "lowest_plasmon_eV": 13.23, "interband_onset_eV": null, "reflectance_percent": {"450 nm": 32, "550 nm": 34, "633 nm": 38, "650 nm": 40}, "permittivity_at_633_nm": {"ε1": 2.7, "ε2": 6.8}, "interband_ε2": {"0.5 eV": 31, "0.75 eV": 20, "1 eV": 15, "1.25 eV": 14, "1.5 eV": 8.4, "2 eV": 6.7, "3 eV": 7.1, "5 eV": 6.4}, "colour_CIELAB": {"L*": 65, "a*": 5, "b*": 3, "C*": 6}, "sunlight_absorbed_by_an_opaque_piece_percent": 56, "daylight_through_a_10_nm_film_percent": 50, "width_of_hyperbolic_range_eV": 0.09, "absorption_of_a_small_sphere_in_water_um2_per_um3": {"400 to 700 nm": 22, "700 to 1350 nm": 9.2}, "mean_interband_ε2_from_800_to_2500_nm": 17}, "structure": {"cell": {"a": 11.549, "b": 4.267, "c": 11.529, "beta": 120.04}, "sites": [["Sr", "4i", 0.0105, 0, 0.1551], ["Sr", "4i", 0.1666, 0, 0.6052], ["Rh", "4i", 0.2962, 0, 0.1434], ["As", "4i", 0.3145, 0, 0.9295], ["As", "4i", 0.4745, 0, 0.6479]], "relaxed_in": "r²SCAN+rVV10", "starting_structure": "a calculated one from the Alexandria database"}, "ground_state": {"method": "r²SCAN+rVV10", "program": "dft", "energy_above_hull_meV_per_atom": 106, "magnetic_order": "none"}, "notes_on_the_results": {"notes": ["The free electrons' plasma energy is 2.93 eV (4.4 along b, 2.0 nearly perpendicular to the bc plane and 1.5 at 7° from c). The plasmon is given for light polarised in the direction in which the crystal conducts best. That polarisation's ε₁ first rises through zero at 2.32 eV, but with an ε₂ of 3.5 that is too damped to count as a plasmon. With such a loss a zero counts only if its width is under a fifth of its energy, and this one's width is 0.66 eV. The lowest zero that is sharp, or has little loss, is the plasmon at 13.23 eV.", "For light polarised in the direction in which the crystal conducts best, the ε₂ of the transitions between bands is already over 1 at 0.3 eV, the lowest energy that is looked at, so no onset is given. A clear window, in which it stays under 1 just above the plasmon, is looked for only where the plasmon lies under 5 eV.", "At 633 nm, by axis, ε is −3.3 + 4.4i along b, 2.7 + 7.4i at 42° from a and 8.8 + 8.5i at 12° from c. Depending on the polarisation, the reflectance runs from 28 to 51%, a contrast of 23 points.", "Between 0.5 and 5 eV, a small sphere of it in water absorbs with its most prominent peak at 1.98 eV, where its cross-section for each volume is 23 μm² per μm³ and ε is −3.1 + 4.4i for the polarisation that absorbs most. By 5 eV that cross-section has risen further, to 50. The sphere's plasmon needs ε₁ near −3.5 and a small ε₂.", "From 1.76 eV to 1.85 eV the crystal is hyperbolic: ε₁ is negative for one polarisation and positive for another, and in both larger in size than ε₂. The loss matters least at 1.83 eV, where ε is −5.2 + 4.9i along b and 7.9 + 7.6i at 9° from c. Its lower end is set by the positive ε₁, and just beyond it ε is 7.2 + 7.2i at 10° from c. Its upper end is set by the negative ε₁, and just beyond it ε is −4.7 + 4.7i along b."]}, "run_times": {"this_property": ["r²SCAN+rVV10 single point with independent-particle optics (10 atoms, 288 k-points, 168 bands, k·p interpolation between the k-points): 71 s on 16 vCPUs (Intel Xeon)."]}}